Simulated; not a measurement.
{"series": "The ions of WF₃₋ₙ(NH2)ₙ, in the gas", "what_changes": "the number of F ligands that NH2 replaces, n", "about": "These values are gathered from the members' own records, and the series may have further members that aren't given here. A pair of members is compared in the methods that have both. The methods disagree on it if two put it in opposite orders, each by more than any stated margin, and it's otherwise too close to tell if one is within that margin. Signs are counted likewise. A percentage is null where the mean size is within the margin. Agreement between methods doesn't show that they're right.", "quantities": [{"quantity": "the vertical ionisation energy, in eV", "methods_and_checks": ["Single points in PySCF, in a triple-zeta basis with diffuse functions (quadruple zeta for CCSD(T)), on ωB97X-D3(BJ) structures, with a shared spin–orbit shift and, unless the value is vertical, zero-point energy. A member may never have been made. The check that follows covers only the members that are marked as within it. On 24 measured vertical ionisation energies of transition metals' compounds (d⁰ and d¹⁰ halides and oxides, metallocenes and two carbonyls), ωB97M-V is off by a mean of 0.22 eV (2.3%), which passes the limit of 5% that was set beforehand, as do its trends."], "members": [{"member": "WF3", "note": "The doublet of WF3 lies too close to its quartet to be sure of its spin.", "ωB97M-V": 9.07, "PBE0-D3(BJ)": 9.12, "r²SCAN-D4": 8.92, "B2GP-PLYP-D3(BJ)": 9.0, "CCSD(T)": 9.04}, {"member": "WF2(NH2)", "note": "The methods disagree on the spin of WF2(NH2): the quartet is lower in PBE0-D3(BJ) and r²SCAN-D4, by up to 0.15 eV. The relaxed WF2(NH2) is taken as the doublet in every method.", "ωB97M-V": 7.92, "PBE0-D3(BJ)": 7.73, "r²SCAN-D4": 7.69, "B2GP-PLYP-D3(BJ)": 7.82, "CCSD(T)": 7.87}, {"member": "W(NH2)3", "ωB97M-V": 7.33, "PBE0-D3(BJ)": 7.37, "r²SCAN-D4": 7.28, "B2GP-PLYP-D3(BJ)": 7.28, "CCSD(T)": 7.4}], "agreement": {"margin": 0.05, "all methods": {"on_each_member's_sign": {"agree": 3, "disagree": 0}, "on_each_pair's_order": {"agree": 3, "disagree": 0}}, "PBE0-D3(BJ) against ωB97M-V": {"on_each_member's_sign": {"agree": 3, "disagree": 0}, "on_each_pair's_order": {"agree": 3, "disagree": 0}, "mean_difference": -0.0333, "mean_absolute_difference_as_percent_of_the_mean_size": 1.2, "mean_absolute_difference_in_changes_between_members_as_percent_of_their_mean_size": 13.8}, "r²SCAN-D4 against ωB97M-V": {"on_each_member's_sign": {"agree": 3, "disagree": 0}, "on_each_pair's_order": {"agree": 3, "disagree": 0}, "mean_difference": -0.143, "mean_absolute_difference_as_percent_of_the_mean_size": 1.8, "mean_absolute_difference_in_changes_between_members_as_percent_of_their_mean_size": 10.3}, "B2GP-PLYP-D3(BJ) against ωB97M-V": {"on_each_member's_sign": {"agree": 3, "disagree": 0}, "on_each_pair's_order": {"agree": 3, "disagree": 0}, "mean_difference": -0.0733, "mean_absolute_difference_as_percent_of_the_mean_size": 0.9, "mean_absolute_difference_in_changes_between_members_as_percent_of_their_mean_size": 2.9}, "CCSD(T) against ωB97M-V": {"on_each_member's_sign": {"agree": 3, "disagree": 0}, "on_each_pair's_order": {"agree": 3, "disagree": 0}, "mean_difference": -0.00333, "mean_absolute_difference_as_percent_of_the_mean_size": 0.6, "mean_absolute_difference_in_changes_between_members_as_percent_of_their_mean_size": 6.9}}}, {"quantity": "the adiabatic ionisation energy, in eV", "methods_and_checks": ["Single points in PySCF, in a triple-zeta basis with diffuse functions (quadruple zeta for CCSD(T)), on ωB97X-D3(BJ) structures, with a shared spin–orbit shift and, unless the value is vertical, zero-point energy. A member may never have been made. Each ion has the lowest form that any start reached. Other isomers weren't searched for, and may lie lower. The check that follows covers only the members that are marked as within it. On 23 measured adiabatic ionisation energies of transition metals' compounds (small oxides, carbonyls, Cp compounds and three monofluorides), ωB97M-V is off by a mean of 0.22 eV (2.9%), which passes the limit of 5% that was set beforehand, as do its trends."], "members": [{"member": "WF3", "note": "The methods disagree on the spin of WF3⁺: the triplet is lower in PBE0-D3(BJ) and B2GP-PLYP-D3(BJ), by up to 0.09 eV. The relaxed WF3⁺ is taken as the singlet in every method. The spin–orbit shift, which is only rough for a transition metal's ions, is 0.30 eV for this value. Its own record has more doubts.", "ωB97M-V": 8.37, "PBE0-D3(BJ)": 8.52, "r²SCAN-D4": 8.28, "B2GP-PLYP-D3(BJ)": 8.43, "CCSD(T)": 8.51}, {"member": "WF2(NH2)", "note": "The methods disagree on the spin of WF2(NH2): the quartet is lower in PBE0-D3(BJ) and r²SCAN-D4, by up to 0.15 eV. The relaxed WF2(NH2) is taken as the doublet in every method. The methods disagree on the spin of WF2(NH2)⁺: the singlet is lower in ωB97M-V, by up to 0.02 eV. The relaxed WF2(NH2)⁺ is taken as the triplet in every method.", "ωB97M-V": 7.85, "PBE0-D3(BJ)": 7.64, "r²SCAN-D4": 7.62, "B2GP-PLYP-D3(BJ)": 7.76, "CCSD(T)": 7.83}, {"member": "W(NH2)3", "note": "The singlet of W(NH2)3⁺ lies too close to its triplet to be sure of its spin.", "ωB97M-V": 6.24, "PBE0-D3(BJ)": 6.2, "r²SCAN-D4": 6.06, "B2GP-PLYP-D3(BJ)": 6.15, "CCSD(T)": 6.28}], "agreement": {"margin": 0.05, "all methods": {"on_each_member's_sign": {"agree": 3, "disagree": 0}, "on_each_pair's_order": {"agree": 3, "disagree": 0}}, "PBE0-D3(BJ) against ωB97M-V": {"on_each_member's_sign": {"agree": 3, "disagree": 0}, "on_each_pair's_order": {"agree": 3, "disagree": 0}, "mean_difference": -0.0333, "mean_absolute_difference_as_percent_of_the_mean_size": 1.8, "mean_absolute_difference_in_changes_between_members_as_percent_of_their_mean_size": 16.9}, "r²SCAN-D4 against ωB97M-V": {"on_each_member's_sign": {"agree": 3, "disagree": 0}, "on_each_pair's_order": {"agree": 3, "disagree": 0}, "mean_difference": -0.167, "mean_absolute_difference_as_percent_of_the_mean_size": 2.2, "mean_absolute_difference_in_changes_between_members_as_percent_of_their_mean_size": 6.6}, "B2GP-PLYP-D3(BJ) against ωB97M-V": {"on_each_member's_sign": {"agree": 3, "disagree": 0}, "on_each_pair's_order": {"agree": 3, "disagree": 0}, "mean_difference": -0.04, "mean_absolute_difference_as_percent_of_the_mean_size": 1.1, "mean_absolute_difference_in_changes_between_members_as_percent_of_their_mean_size": 7.0}, "CCSD(T) against ωB97M-V": {"on_each_member's_sign": {"agree": 3, "disagree": 0}, "on_each_pair's_order": {"agree": 3, "disagree": 0}, "mean_difference": 0.0533, "mean_absolute_difference_as_percent_of_the_mean_size": 0.9, "mean_absolute_difference_in_changes_between_members_as_percent_of_their_mean_size": 7.5}}}, {"quantity": "the adiabatic electron affinity, in eV", "methods_and_checks": ["Single points in PySCF, in a triple-zeta basis with diffuse functions (quadruple zeta for CCSD(T)), on ωB97X-D3(BJ) structures, with a shared spin–orbit shift and, unless the value is vertical, zero-point energy. A member may never have been made. Each ion has the lowest form that any start reached. Other isomers weren't searched for, and may lie lower. The check that follows covers only the members that are marked as within it. On 36 measured adiabatic electron affinities of transition metals' compounds (mostly oxides and carbonyls, with only two halides), ωB97M-V is off by a mean of 0.20 eV (9.8%), which passes the limit of 12% that was set beforehand, as do its trends."], "members": [{"member": "WF3", "note": "The doublet of WF3 lies too close to its quartet to be sure of its spin.", "ωB97M-V": 1.26, "PBE0-D3(BJ)": 1.09, "r²SCAN-D4": 1.11, "B2GP-PLYP-D3(BJ)": 1.25, "CCSD(T)": 1.31}, {"member": "WF2(NH2)", "note": "The methods disagree on the spin of WF2(NH2): the quartet is lower in PBE0-D3(BJ) and r²SCAN-D4, by up to 0.15 eV. The relaxed WF2(NH2) is taken as the doublet in every method. In the reference determinant of B2GP-PLYP-D3(BJ), WF2(NH2)⁻ is a mixture of spins (⟨S²⟩ is 2.20, against 2.00 for a pure triplet), which makes B2GP-PLYP-D3(BJ) less sure.", "ωB97M-V": 0.7, "PBE0-D3(BJ)": 0.76, "r²SCAN-D4": 0.68, "B2GP-PLYP-D3(BJ)": 0.73, "CCSD(T)": 0.85}, {"member": "W(NH2)3", "note": "In the reference determinant of CCSD(T), W(NH2)3⁻ is a mixture of spins (⟨S²⟩ is 2.36, against 2.00 for a pure triplet), which makes CCSD(T) and B2GP-PLYP-D3(BJ) less sure.", "ωB97M-V": 0.32, "PBE0-D3(BJ)": 0.25, "r²SCAN-D4": 0.31, "B2GP-PLYP-D3(BJ)": 0.24, "CCSD(T)": 0.49}], "agreement": {"margin": 0.05, "all methods": {"on_each_member's_sign": {"agree": 3, "disagree": 0}, "on_each_pair's_order": {"agree": 3, "disagree": 0}}, "PBE0-D3(BJ) against ωB97M-V": {"on_each_member's_sign": {"agree": 3, "disagree": 0}, "on_each_pair's_order": {"agree": 3, "disagree": 0}, "mean_difference": -0.06, "mean_absolute_difference_as_percent_of_the_mean_size": 13.2, "mean_absolute_difference_in_changes_between_members_as_percent_of_their_mean_size": 24.5}, "r²SCAN-D4 against ωB97M-V": {"on_each_member's_sign": {"agree": 3, "disagree": 0}, "on_each_pair's_order": {"agree": 3, "disagree": 0}, "mean_difference": -0.06, "mean_absolute_difference_as_percent_of_the_mean_size": 7.9, "mean_absolute_difference_in_changes_between_members_as_percent_of_their_mean_size": 14.9}, "B2GP-PLYP-D3(BJ) against ωB97M-V": {"on_each_member's_sign": {"agree": 3, "disagree": 0}, "on_each_pair's_order": {"agree": 3, "disagree": 0}, "mean_difference": -0.02, "mean_absolute_difference_as_percent_of_the_mean_size": 5.3, "mean_absolute_difference_in_changes_between_members_as_percent_of_their_mean_size": 11.7}, "CCSD(T) against ωB97M-V": {"on_each_member's_sign": {"agree": 3, "disagree": 0}, "on_each_pair's_order": {"agree": 3, "disagree": 0}, "mean_difference": 0.123, "mean_absolute_difference_as_percent_of_the_mean_size": 16.2, "mean_absolute_difference_in_changes_between_members_as_percent_of_their_mean_size": 12.8}}}, {"quantity": "the peak of the total cross section for ionisation by electrons, in Å²", "methods_and_checks": ["The binary-encounter-Bethe (BEB) model, on PySCF's Hartree–Fock orbitals with its threshold moved to DFT's ionisation energy, or on G₀W₀'s levels from ωB97X-D3(BJ). Both have core potentials beyond Ne. On 1 measured peak cross section of a transition metal's compound, BEB on Hartree–Fock's levels is off by 0.30 Å² (2.0%), but that is too few to judge."], "members": [{"member": "WF3", "note": "The doublet of WF3 lies too close to its quartet to be sure of its spin.", "BEB on Hartree–Fock's levels": 7.23, "BEB on G₀W₀'s levels": 8.54}, {"member": "WF2(NH2)", "note": "The methods disagree on the spin of WF2(NH2): the quartet is lower in PBE0-D3(BJ) and r²SCAN-D4, by up to 0.15 eV. The relaxed WF2(NH2) is taken as the doublet in every method.", "BEB on Hartree–Fock's levels": 8.96, "BEB on G₀W₀'s levels": 10.8}, {"member": "W(NH2)3", "BEB on Hartree–Fock's levels": 13.9, "BEB on G₀W₀'s levels": 15.9}], "agreement": {"BEB on G₀W₀'s levels against BEB on Hartree–Fock's levels": {"on_each_member's_sign": {"agree": 3, "disagree": 0}, "on_each_pair's_order": {"agree": 3, "disagree": 0}, "mean_difference": 1.72, "mean_absolute_difference_as_percent_of_the_mean_size": 17.1, "mean_absolute_difference_in_changes_between_members_as_percent_of_their_mean_size": 10.3}}}, {"quantity": "the mean static electronic polarisability, in Å³", "methods_and_checks": ["ωB97M-V without its VV10 term, in PySCF, with all electrons in x2c-TZVPPall and diffuse functions. The polarisability is the electronic part alone, from the dipole in small static fields. The check that follows covers only the members that are marked as within it. On 16 measured polarisabilities (of hydrides, halides, three metallocenes and OsO4), ωB97M-V is off by a mean of 0.31 Å³ (3.6%), which passes the limit of 6% that was set beforehand, as do its trends."], "members": [{"member": "WF3", "note": "The doublet of WF3 lies too close to its quartet to be sure of its spin.", "ωB97M-V": 5.88}, {"member": "WF2(NH2)", "note": "The methods disagree on the spin of WF2(NH2): the quartet is lower in PBE0-D3(BJ) and r²SCAN-D4, by up to 0.15 eV. The relaxed WF2(NH2) is taken as the doublet in every method.", "ωB97M-V": 8.4}, {"member": "W(NH2)3", "ωB97M-V": 11.2}]}]}